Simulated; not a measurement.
{"material": "amorphous PTaO₅ on 4H-SiC", "family": "amorphous insulators on GaN and silicon carbide", "design": {"channel": "4H-SiC", "host": "P", "guest": "Ta", "share": 0.5, "nitrogen": 0}, "what": "one periodic stack of amorphous PTaO₅ and 4H-SiC(0001), with two interfaces", "formula": "Ta14C120H24O82P14Si120", "method": "Quenched from the melt with the learned potential PET-MAD, and partly relaxed in r²SCAN with the channel's inner planes held. The barriers use this stack's line-up, HSE06 edges for the channel, and dielectric-dependent PBE0 edges for the vibrating glass. The channel is two mirrored halves, whose backs are capped with hydrogen and face each other across a gap.", "check_against_measurements": {"summary": "Barriers for holes were compared with 18 photoemission values from three groups, mostly of simple oxides on GaN. A change of insulator within one group's values was 0.63 eV off, against 1.03 eV for predicting no change, but among the metal oxides alone it was hardly better than predicting no change. Barriers for electrons failed the same check (1.6 eV off, no better than no change), and oxynitrides, the interface's own dipole and the other properties are unchecked.", "properties": {"barrier for holes": {"bar": "missed, with an error in a change of 0.63 eV, where 0.5 was allowed and predicting no change gives 1.03", "least_change_taken_as_resolved": "0.65 eV"}}, "failed": {"barrier for electrons": "an error in a change of 1.63 eV, against a bar of 0.50 and 1.60 for predicting no change"}}, "known_limit": "Against 12 measured cases on GaN and SiC, ten of this method's conduction edges were within about 0.8 eV, as often high as low. MgO's was about 3 eV too low, and that of an oxide of Al and Ti 1.5 eV too high. So a change in the barrier for electrons between insulators was no better than predicting none.", "caveats": ["By our own rule, a cell is partly crystallised if its cations' strongest Bragg peak is over half a perfect crystal's. Glassy ones have 0.15 to 0.4 of it, and some lie between.", "The hybrid's gaps of these glasses can miss those of real films by about 2 eV either way. Silica's is 9.9 eV against a measured 8.9 (Afanas'ev and Stesmans, 2000), and MgO's barriers on GaN are 2.3 eV for holes and 0.1 for electrons, against a measured 1.2 and 2.8 (Supardan and colleagues, 2019)."], "quench_ps": 13.8, "partly_crystallised": false, "strongest_bragg_peak_of_the_cations": 0.295, "barriers_ev": {"electrons": 1.745, "holes": 1.524}, "r2scan_gap_at_one_k_point_ev": 2.69, "largest_force_left_ev_angstrom": 0.07, "structure_from_learned_potential": {"lattice_angstrom": [[9.228, 5.328, 0.0], [-9.228, 5.328, 0.0], [0.0, 0.0, 45.327]], "sites_fractional": [["Si", 0.9993, 0.4998, 0.604], ["Si", 0.1701, 0.8383, 0.6052], ["Si", 0.9993, 0.9995, 0.6039], ["Si", 0.1621, 0.331, 0.6036], ["Si", 0.3355, 0.668, 0.608], ["Si", 0.3309, 0.1649, 0.6048], ["Si", 0.5048, 0.5039, 0.6041], ["Si", 0.669, 0.8301, 0.6039], ["Si", 0.5101, 0.0015, 0.6065], ["Si", 0.6695, 0.3371, 0.6038], ["Si", 0.833, 0.6676, 0.6023], ["Si", 0.8334, 0.1722, 0.604], ["C", 0.1696, 0.6688, 0.5928], ["C", 0.3404, 0.0016, 0.5919], ["C", 0.1658, 0.1664, 0.5902], ["C", 0.3338, 0.5008, 0.5927], ["C", 0.5015, 0.8321, 0.5922], ["C", 0.4993, 0.3338, 0.5918], ["C", 0.6674, 0.6669, 0.5885], ["C", 0.8327, 0.0018, 0.5916], ["C", 0.6662, 0.1683, 0.5904], ["C", 0.835, 0.5023, 0.5897], ["C", 0.0019, 0.8341, 0.5903], ["C", 0.9999, 0.3348, 0.5894], ["Si", 0.1676, 0.6672, 0.5499], ["Si", 0.3353, 0.0004, 0.5496], ["Si", 0.1664, 0.1666, 0.5488], ["Si", 0.3334, 0.5006, 0.5497], ["Si", 0.4996, 0.8329, 0.5497], ["Si", 0.4996, 0.3333, 0.5494], ["Si", 0.6666, 0.6666, 0.548], ["Si", 0.8331, 0.0003, 0.5493], ["Si", 0.6658, 0.1664, 0.549], ["Si", 0.8337, 0.5003, 0.5485], ["Si", 0.0005, 0.8334, 0.5488], ["Si", 0.9998, 0.3334, 0.5485], ["C", 0.1667, 0.5, 0.5353], ["C", 0.3333, 0.8333, 0.5353], ["C", 0.1667, 1.0, 0.5353], ["C", 0.3333, 0.3333, 0.5353], ["C", 0.5, 0.6667, 0.5353], ["C", 0.5, 0.1667, 0.5353], ["C", 0.6667, 0.5, 0.5353], ["C", 0.8333, 0.8333, 0.5353], ["C", 0.6667, 1.0, 0.5353], ["C", 0.8333, 0.3333, 0.5353], ["C", 0.0, 0.6667, 0.5353], ["C", 0.0, 0.1667, 0.5353], ["Si", 0.1667, 0.5, 0.4935], ["Si", 0.3333, 0.8333, 0.4935], ["Si", 0.1667, 1.0, 0.4935], ["Si", 0.3333, 0.3333, 0.4935], ["Si", 0.5, 0.6667, 0.4935], ["Si", 0.5, 0.1667, 0.4935], ["Si", 0.6667, 0.5, 0.4935], ["Si", 0.8333, 0.8333, 0.4935], ["Si", 0.6667, 1.0, 0.4935], ["Si", 0.8333, 0.3333, 0.4935], ["Si", 0.0, 0.6667, 0.4935], ["Si", 0.0, 0.1667, 0.4935], ["C", 0.1667, 0.6667, 0.4796], ["C", 0.3333, 0.0, 0.4796], ["C", 0.1667, 0.1667, 0.4796], ["C", 0.3333, 0.5, 0.4796], ["C", 0.5, 0.8333, 0.4796], ["C", 0.5, 0.3333, 0.4796], ["C", 0.6667, 0.6667, 0.4796], ["C", 0.8333, 0.0, 0.4796], ["C", 0.6667, 0.1667, 0.4796], ["C", 0.8333, 0.5, 0.4796], ["C", 0.0, 0.8333, 0.4796], ["C", 0.0, 0.3333, 0.4796], ["Si", 0.1667, 0.6667, 0.4379], ["Si", 0.3333, 0.0, 0.4379], ["Si", 0.1667, 0.1667, 0.4379], ["Si", 0.3333, 0.5, 0.4379], ["Si", 0.5, 0.8333, 0.4379], ["Si", 0.5, 0.3333, 0.4379], ["Si", 0.6667, 0.6667, 0.4379], ["Si", 0.8333, 0.0, 0.4379], ["Si", 0.6667, 0.1667, 0.4379], ["Si", 0.8333, 0.5, 0.4379], ["Si", 0.0, 0.8333, 0.4379], ["Si", 0.0, 0.3333, 0.4379], ["C", 1.0, 0.5, 0.4242], ["C", 0.1667, 0.8333, 0.4242], ["C", 0.0, 0.0, 0.4242], ["C", 0.1667, 0.3333, 0.4242], ["C", 0.3333, 0.6667, 0.4242], ["C", 0.3333, 0.1667, 0.4242], ["C", 0.5, 0.5, 0.4242], ["C", 0.6667, 0.8333, 0.4242], ["C", 0.5, 1.0, 0.4242], ["C", 0.6667, 0.3333, 0.4242], ["C", 0.8333, 0.6667, 0.4242], ["C", 0.8333, 0.1667, 0.4242], ["Si", 1.0, 0.5, 0.3824], ["Si", 0.1667, 0.8333, 0.3824], ["Si", 0.0, 0.0, 0.3824], ["Si", 0.1667, 0.3333, 0.3824], ["Si", 0.3333, 0.6667, 0.3824], ["Si", 0.3333, 0.1667, 0.3824], ["Si", 0.5, 0.5, 0.3824], ["Si", 0.6667, 0.8333, 0.3824], ["Si", 0.5, 1.0, 0.3824], ["Si", 0.6667, 0.3333, 0.3824], ["Si", 0.8333, 0.6667, 0.3824], ["Si", 0.8333, 0.1667, 0.3824], ["C", 0.1667, 0.6667, 0.3685], ["C", 0.3333, 0.0, 0.3685], ["C", 0.1667, 0.1667, 0.3685], ["C", 0.3333, 0.5, 0.3685], ["C", 0.5, 0.8333, 0.3685], ["C", 0.5, 0.3333, 0.3685], ["C", 0.6667, 0.6667, 0.3685], ["C", 0.8333, 0.0, 0.3685], ["C", 0.6667, 0.1667, 0.3685], ["C", 0.8333, 0.5, 0.3685], ["C", 0.0, 0.8333, 0.3685], ["C", 0.0, 0.3333, 0.3685], ["H", 0.1667, 0.6667, 0.3449], ["H", 0.3333, 0.0, 0.3449], ["H", 0.1667, 0.1667, 0.3449], ["H", 0.3333, 0.5, 0.3449], ["H", 0.5, 0.8333, 0.3449], ["H", 0.5, 0.3333, 0.3449], ["H", 0.6667, 0.6667, 0.3449], ["H", 0.8333, 0.0, 0.3449], ["H", 0.6667, 0.1667, 0.3449], ["H", 0.8333, 0.5, 0.3449], ["H", 0.0, 0.8333, 0.3449], ["H", 0.0, 0.3333, 0.3449], ["Si", 0.0001, 0.5056, 0.9999], ["Si", 0.1636, 0.8334, 0.0001], ["Si", 0.0097, 0.01, 0.9981], ["Si", 0.1704, 0.3354, 0.9983], ["Si", 0.3287, 0.6688, 0.9987], ["Si", 0.3362, 0.1743, 0.9995], ["Si", 0.5012, 0.504, 0.0017], ["Si", 0.6683, 0.8385, 0.0013], ["Si", 0.5036, 0.0035, 0.0008], ["Si", 0.6682, 0.3415, 0.0006], ["Si", 0.8332, 0.6736, 0.0015], ["Si", 0.8327, 0.1681, 0.0011], ["C", 0.1665, 0.6695, 0.0144], ["C", 0.3345, 0.003, 0.0119], ["C", 0.1703, 0.1722, 0.0142], ["C", 0.3322, 0.5042, 0.0128], ["C", 0.4982, 0.8341, 0.0135], ["C", 0.5008, 0.3365, 0.0148], ["C", 0.6664, 0.6725, 0.015], ["C", 0.8381, 0.0037, 0.0135], ["C", 0.6677, 0.1717, 0.014], ["C", 0.8354, 0.5057, 0.0144], ["C", 0.0021, 0.8404, 0.0134], ["C", 0.0013, 0.3363, 0.0119], ["Si", 0.1667, 0.6671, 0.0557], ["Si", 0.3335, 0.0006, 0.055], ["Si", 0.1672, 0.1677, 0.0554], ["Si", 0.3326, 0.5006, 0.0551], ["Si", 0.499, 0.8327, 0.0556], ["Si", 0.4998, 0.3335, 0.0559], ["Si", 0.6666, 0.6679, 0.0562], ["Si", 0.8349, 0.0005, 0.0555], ["Si", 0.6667, 0.1676, 0.0558], ["Si", 0.8339, 0.501, 0.0558], ["Si", 0.0005, 0.835, 0.0554], ["Si", 0.0005, 0.3337, 0.055], ["C", 0.1667, 0.5, 0.0693], ["C", 0.3333, 0.8333, 0.0693], ["C", 0.1667, 1.0, 0.0693], ["C", 0.3333, 0.3333, 0.0693], ["C", 0.5, 0.6667, 0.0693], ["C", 0.5, 0.1667, 0.0693], ["C", 0.6667, 0.5, 0.0693], ["C", 0.8333, 0.8333, 0.0693], ["C", 0.6667, 1.0, 0.0693], ["C", 0.8333, 0.3333, 0.0693], ["C", 0.0, 0.6667, 0.0693], ["C", 0.0, 0.1667, 0.0693], ["Si", 0.1667, 0.5, 0.1111], ["Si", 0.3333, 0.8333, 0.1111], ["Si", 0.1667, 1.0, 0.1111], ["Si", 0.3333, 0.3333, 0.1111], ["Si", 0.5, 0.6667, 0.1111], ["Si", 0.5, 0.1667, 0.1111], ["Si", 0.6667, 0.5, 0.1111], ["Si", 0.8333, 0.8333, 0.1111], ["Si", 0.6667, 1.0, 0.1111], ["Si", 0.8333, 0.3333, 0.1111], ["Si", 0.0, 0.6667, 0.1111], ["Si", 0.0, 0.1667, 0.1111], ["C", 0.1667, 0.6667, 0.125], ["C", 0.3333, 0.0, 0.125], ["C", 0.1667, 0.1667, 0.125], ["C", 0.3333, 0.5, 0.125], ["C", 0.5, 0.8333, 0.125], ["C", 0.5, 0.3333, 0.125], ["C", 0.6667, 0.6667, 0.125], ["C", 0.8333, 0.0, 0.125], ["C", 0.6667, 0.1667, 0.125], ["C", 0.8333, 0.5, 0.125], ["C", 0.0, 0.8333, 0.125], ["C", 0.0, 0.3333, 0.125], ["Si", 0.1667, 0.6667, 0.1667], ["Si", 0.3333, 0.0, 0.1667], ["Si", 0.1667, 0.1667, 0.1667], ["Si", 0.3333, 0.5, 0.1667], ["Si", 0.5, 0.8333, 0.1667], ["Si", 0.5, 0.3333, 0.1667], ["Si", 0.6667, 0.6667, 0.1667], ["Si", 0.8333, 0.0, 0.1667], ["Si", 0.6667, 0.1667, 0.1667], ["Si", 0.8333, 0.5, 0.1667], ["Si", 0.0, 0.8333, 0.1667], ["Si", 0.0, 0.3333, 0.1667], ["C", 1.0, 0.5, 0.1804], ["C", 0.1667, 0.8333, 0.1804], ["C", 0.0, 0.0, 0.1804], ["C", 0.1667, 0.3333, 0.1804], ["C", 0.3333, 0.6667, 0.1804], ["C", 0.3333, 0.1667, 0.1804], ["C", 0.5, 0.5, 0.1804], ["C", 0.6667, 0.8333, 0.1804], ["C", 0.5, 1.0, 0.1804], ["C", 0.6667, 0.3333, 0.1804], ["C", 0.8333, 0.6667, 0.1804], ["C", 0.8333, 0.1667, 0.1804], ["Si", 1.0, 0.5, 0.2222], ["Si", 0.1667, 0.8333, 0.2222], ["Si", 0.0, 0.0, 0.2222], ["Si", 0.1667, 0.3333, 0.2222], ["Si", 0.3333, 0.6667, 0.2222], ["Si", 0.3333, 0.1667, 0.2222], ["Si", 0.5, 0.5, 0.2222], ["Si", 0.6667, 0.8333, 0.2222], ["Si", 0.5, 1.0, 0.2222], ["Si", 0.6667, 0.3333, 0.2222], ["Si", 0.8333, 0.6667, 0.2222], ["Si", 0.8333, 0.1667, 0.2222], ["C", 0.1667, 0.6667, 0.2361], ["C", 0.3333, 0.0, 0.2361], ["C", 0.1667, 0.1667, 0.2361], ["C", 0.3333, 0.5, 0.2361], ["C", 0.5, 0.8333, 0.2361], ["C", 0.5, 0.3333, 0.2361], ["C", 0.6667, 0.6667, 0.2361], ["C", 0.8333, 0.0, 0.2361], ["C", 0.6667, 0.1667, 0.2361], ["C", 0.8333, 0.5, 0.2361], ["C", 0.0, 0.8333, 0.2361], ["C", 0.0, 0.3333, 0.2361], ["H", 0.1667, 0.6667, 0.2597], ["H", 0.3333, 0.0, 0.2597], ["H", 0.1667, 0.1667, 0.2597], ["H", 0.3333, 0.5, 0.2597], ["H", 0.5, 0.8333, 0.2597], ["H", 0.5, 0.3333, 0.2597], ["H", 0.6667, 0.6667, 0.2597], ["H", 0.8333, 0.0, 0.2597], ["H", 0.6667, 0.1667, 0.2597], ["H", 0.8333, 0.5, 0.2597], ["H", 0.0, 0.8333, 0.2597], ["H", 0.0, 0.3333, 0.2597], ["O", 0.8878, 0.5232, 0.6887], ["P", 0.1508, 0.4897, 0.7736], ["O", 0.0796, 0.1734, 0.8534], ["O", 0.2142, 0.6632, 0.7677], ["O", 0.3957, 0.3414, 0.7146], ["O", 0.6733, 0.8029, 0.6401], ["Ta", 0.3176, 0.1331, 0.7791], ["O", 0.6785, 0.9373, 0.7503], ["O", 0.0359, 0.1642, 0.9093], ["O", 0.3318, 0.3517, 0.9047], ["P", 0.8829, 0.4965, 0.8951], ["O", 0.9832, 0.4839, 0.6396], ["O", 0.5365, 0.5319, 0.6403], ["Ta", 0.4549, 0.9756, 0.8311], ["O", 0.3058, 0.9727, 0.8639], ["O", 0.3317, 0.1842, 0.9635], ["O", 0.1575, 0.0633, 0.8063], ["O", 0.7861, 0.1941, 0.7324], ["O", 0.8114, 0.2151, 0.7886], ["Ta", 0.6647, 0.8329, 0.7887], ["O", 0.2332, 0.4544, 0.6848], ["O", 0.427, 0.8916, 0.6893], ["O", 0.5554, 0.9118, 0.807], ["Ta", 0.8187, 0.6069, 0.7662], ["P", 0.0052, 0.6701, 0.702], ["O", 0.8265, 0.1937, 0.6391], ["O", 0.2304, 0.0525, 0.9107], ["P", 0.3212, 0.9896, 0.8973], ["O", 0.2642, 0.8365, 0.9118], ["O", 0.1491, 0.8136, 0.9638], ["O", 0.6304, 0.1778, 0.683], ["O", 0.5443, 0.9376, 0.8655], ["O", 0.1747, 0.8638, 0.6407], ["O", 0.1502, 0.6644, 0.7013], ["O", 0.9159, 0.0478, 0.7216], ["O", 0.2501, 0.4604, 0.754], ["O", 0.9609, 0.6744, 0.7335], ["O", 0.6694, 0.8664, 0.9644], ["P", 0.1781, 0.7705, 0.7859], ["O", 0.5649, 0.3617, 0.9118], ["O", 0.0474, 0.5556, 0.9034], ["O", 0.4808, 0.0847, 0.9061], ["O", 0.2642, 0.8117, 0.8153], ["O", 0.2044, 0.1249, 0.7423], ["P", 0.1162, 0.3065, 0.6734], ["P", 0.9668, 0.1138, 0.8786], ["O", 0.8068, 0.7721, 0.7746], ["Ta", 0.1553, 0.6746, 0.9388], ["O", 0.6449, 0.5418, 0.7445], ["P", 0.8379, 0.2988, 0.7616], ["Ta", 0.83, 0.3432, 0.665], ["O", 0.8141, 0.6729, 0.9663], ["O", 0.1376, 0.3223, 0.6392], ["O", 0.6879, 0.9898, 0.6938], ["O", 0.533, 0.0024, 0.9642], ["Ta", 0.7315, 0.6108, 0.8397], ["O", 0.9756, 0.3008, 0.6836], ["Ta", 0.6697, 0.5166, 0.942], ["P", 0.3388, 0.1809, 0.7221], ["O", 0.5456, 0.9942, 0.643], ["Ta", 0.1516, 0.0019, 0.6652], ["O", 0.4008, 0.3422, 0.7763], ["P", 0.6771, 0.6674, 0.6543], ["P", 0.6709, 0.0035, 0.9513], ["O", 0.542, 0.4732, 0.8637], ["Ta", 0.1926, 0.1862, 0.9359], ["O", 0.6713, 0.3633, 0.9651], ["O", 0.2302, 0.9081, 0.7682], ["O", 0.4435, 0.1073, 0.8038], ["O", 0.3436, 0.6738, 0.6445], ["O", 0.65, 0.717, 0.8258], ["O", 0.0326, 0.8118, 0.6875], ["O", 0.3045, 0.6701, 0.9617], ["O", 0.3049, 0.1475, 0.6402], ["O", 0.6911, 0.3523, 0.6393], ["O", 0.0142, 0.6841, 0.79], ["Ta", 0.6571, 0.1255, 0.8821], ["O", 0.6843, 0.6682, 0.6861], ["O", 0.1306, 0.178, 0.682], ["O", 0.0127, 0.523, 0.9639], ["O", 0.8057, 0.141, 0.9646], ["O", 0.4452, 0.1618, 0.7421], ["O", 0.4361, 0.647, 0.7145], ["O", 0.6775, 0.0069, 0.919], ["O", 0.5141, 0.6583, 0.7735], ["Ta", 0.9909, 0.9831, 0.8305], ["O", 0.8512, 0.9865, 0.8091], ["O", 0.7289, 0.522, 0.8057], ["O", 0.0407, 0.0363, 0.9623], ["O", 0.0065, 0.4097, 0.754], ["O", 0.8496, 0.5402, 0.8654], ["O", 0.904, 0.9507, 0.8737], ["O", 0.1345, 0.4552, 0.8049], ["O", 0.7757, 0.399, 0.7576], ["O", 0.3024, 0.0806, 0.6952], ["O", 0.8469, 0.5799, 0.9186], ["P", 0.4933, 0.4408, 0.8961], ["O", 0.5162, 0.5076, 0.9665], ["O", 0.5753, 0.5889, 0.9129], ["Ta", 0.4482, 0.4938, 0.7476], ["Ta", 0.3235, 0.6665, 0.6877], ["O", 0.1805, 0.3255, 0.9622], ["O", 0.795, 0.3332, 0.8994], ["O", 0.9198, 0.7828, 0.8365], ["O", 0.6001, 0.1779, 0.8487], ["P", 0.7778, 0.0408, 0.7261], ["P", 0.5704, 0.0164, 0.6777], ["O", 0.8104, 0.6672, 0.6386], ["O", 0.8512, 0.1555, 0.8734], ["O", 0.0027, 0.9922, 0.6398]]}, "structure_after_r2scan": {"lattice_angstrom": [[9.228, 5.328, 0.0], [-9.228, 5.328, 0.0], [0.0, 0.0, 45.327]], "sites_fractional": [["Si", 0.9983, 0.4983, 0.604], ["Si", 0.1674, 0.8355, 0.6051], ["Si", 0.9975, 0.9981, 0.6039], ["Si", 0.1617, 0.3303, 0.604], ["Si", 0.3344, 0.667, 0.6071], ["Si", 0.3289, 0.1622, 0.6053], ["Si", 0.503, 0.502, 0.6041], ["Si", 0.6672, 0.8282, 0.604], ["Si", 0.5091, 0.9996, 0.6062], ["Si", 0.6682, 0.3347, 0.6038], ["Si", 0.8311, 0.6657, 0.6025], ["Si", 0.8328, 0.1703, 0.6039], ["C", 0.1677, 0.6673, 0.5924], ["C", 0.3388, 0.9995, 0.592], ["C", 0.1649, 0.1654, 0.5905], ["C", 0.3326, 0.4991, 0.5924], ["C", 0.501, 0.8312, 0.5918], ["C", 0.4976, 0.3315, 0.5921], ["C", 0.666, 0.6653, 0.5885], ["C", 0.8312, 0.9999, 0.5916], ["C", 0.6654, 0.1666, 0.5902], ["C", 0.8337, 0.5009, 0.5898], ["C", 0.9998, 0.8325, 0.5903], ["C", 0.9999, 0.3337, 0.5896], ["Si", 0.167, 0.6669, 0.5498], ["Si", 0.3351, 1.0, 0.5498], ["Si", 0.1663, 0.1664, 0.5491], ["Si", 0.3332, 0.5001, 0.5497], ["Si", 0.4999, 0.8329, 0.5496], ["Si", 0.4992, 0.3327, 0.5495], ["Si", 0.6663, 0.6664, 0.5481], ["Si", 0.8328, 1.0, 0.5493], ["Si", 0.6659, 0.1663, 0.549], ["Si", 0.8336, 0.5002, 0.5487], ["Si", 0.0, 0.833, 0.5489], ["Si", 0.9998, 0.3333, 0.5487], ["C", 0.1667, 0.5, 0.5353], ["C", 0.3333, 0.8333, 0.5353], ["C", 0.1667, 1.0, 0.5353], ["C", 0.3333, 0.3333, 0.5353], ["C", 0.5, 0.6667, 0.5353], ["C", 0.5, 0.1667, 0.5353], ["C", 0.6667, 0.5, 0.5353], ["C", 0.8333, 0.8333, 0.5353], ["C", 0.6667, 1.0, 0.5353], ["C", 0.8333, 0.3333, 0.5353], ["C", 0.0, 0.6667, 0.5353], ["C", 0.0, 0.1667, 0.5353], ["Si", 0.1667, 0.5, 0.4935], ["Si", 0.3333, 0.8333, 0.4935], ["Si", 0.1667, 1.0, 0.4935], ["Si", 0.3333, 0.3333, 0.4935], ["Si", 0.5, 0.6667, 0.4935], ["Si", 0.5, 0.1667, 0.4935], ["Si", 0.6667, 0.5, 0.4935], ["Si", 0.8333, 0.8333, 0.4935], ["Si", 0.6667, 1.0, 0.4935], ["Si", 0.8333, 0.3333, 0.4935], ["Si", 0.0, 0.6667, 0.4935], ["Si", 0.0, 0.1667, 0.4935], ["C", 0.1667, 0.6667, 0.4796], ["C", 0.3333, 0.0, 0.4796], ["C", 0.1667, 0.1667, 0.4796], ["C", 0.3333, 0.5, 0.4796], ["C", 0.5, 0.8333, 0.4796], ["C", 0.5, 0.3333, 0.4796], ["C", 0.6667, 0.6667, 0.4796], ["C", 0.8333, 0.0, 0.4796], ["C", 0.6667, 0.1667, 0.4796], ["C", 0.8333, 0.5, 0.4796], ["C", 0.0, 0.8333, 0.4796], ["C", 0.0, 0.3333, 0.4796], ["Si", 0.1667, 0.6667, 0.4379], ["Si", 0.3333, 0.0, 0.4379], ["Si", 0.1667, 0.1667, 0.4379], ["Si", 0.3333, 0.5, 0.4379], ["Si", 0.5, 0.8333, 0.4379], ["Si", 0.5, 0.3333, 0.4379], ["Si", 0.6667, 0.6667, 0.4379], ["Si", 0.8333, 0.0, 0.4379], ["Si", 0.6667, 0.1667, 0.4379], ["Si", 0.8333, 0.5, 0.4379], ["Si", 0.0, 0.8333, 0.4379], ["Si", 0.0, 0.3333, 0.4379], ["C", 1.0, 0.5, 0.4242], ["C", 0.1667, 0.8333, 0.4242], ["C", 0.0, 0.0, 0.4242], ["C", 0.1667, 0.3333, 0.4242], ["C", 0.3333, 0.6667, 0.4242], ["C", 0.3333, 0.1667, 0.4242], ["C", 0.5, 0.5, 0.4242], ["C", 0.6667, 0.8333, 0.4242], ["C", 0.5, 1.0, 0.4242], ["C", 0.6667, 0.3333, 0.4242], ["C", 0.8333, 0.6667, 0.4242], ["C", 0.8333, 0.1667, 0.4242], ["Si", 1.0, 0.5, 0.3824], ["Si", 0.1667, 0.8333, 0.3824], ["Si", 0.0, 0.0, 0.3824], ["Si", 0.1667, 0.3333, 0.3824], ["Si", 0.3333, 0.6667, 0.3824], ["Si", 0.3333, 0.1667, 0.3824], ["Si", 0.5, 0.5, 0.3824], ["Si", 0.6667, 0.8333, 0.3824], ["Si", 0.5, 1.0, 0.3824], ["Si", 0.6667, 0.3333, 0.3824], ["Si", 0.8333, 0.6667, 0.3824], ["Si", 0.8333, 0.1667, 0.3824], ["C", 0.1667, 0.6667, 0.3685], ["C", 0.3333, 0.0, 0.3685], ["C", 0.1667, 0.1667, 0.3685], ["C", 0.3333, 0.5, 0.3685], ["C", 0.5, 0.8333, 0.3685], ["C", 0.5, 0.3333, 0.3685], ["C", 0.6667, 0.6667, 0.3685], ["C", 0.8333, 0.0, 0.3685], ["C", 0.6667, 0.1667, 0.3685], ["C", 0.8333, 0.5, 0.3685], ["C", 0.0, 0.8333, 0.3685], ["C", 0.0, 0.3333, 0.3685], ["H", 0.1667, 0.6667, 0.3449], ["H", 0.3333, 0.0, 0.3449], ["H", 0.1667, 0.1667, 0.3449], ["H", 0.3333, 0.5, 0.3449], ["H", 0.5, 0.8333, 0.3449], ["H", 0.5, 0.3333, 0.3449], ["H", 0.6667, 0.6667, 0.3449], ["H", 0.8333, 0.0, 0.3449], ["H", 0.6667, 0.1667, 0.3449], ["H", 0.8333, 0.5, 0.3449], ["H", 0.0, 0.8333, 0.3449], ["H", 0.0, 0.3333, 0.3449], ["Si", 0.9983, 0.5006, 0.0003], ["Si", 0.1616, 0.8281, 0.9997], ["Si", 0.0071, 0.0044, 0.9986], ["Si", 0.1687, 0.3305, 0.9982], ["Si", 0.3278, 0.6645, 0.9989], ["Si", 0.3345, 0.1694, 0.9995], ["Si", 0.5, 0.5005, 0.0014], ["Si", 0.667, 0.8343, 0.0018], ["Si", 0.5023, 0.9998, 0.0007], ["Si", 0.6666, 0.3373, 0.0008], ["Si", 0.8317, 0.6689, 0.0012], ["Si", 0.8315, 0.1643, 0.0011], ["C", 0.1654, 0.6657, 0.0145], ["C", 0.3329, 0.9986, 0.0117], ["C", 0.1688, 0.168, 0.0143], ["C", 0.3312, 0.5001, 0.0127], ["C", 0.4969, 0.8307, 0.0137], ["C", 0.4991, 0.333, 0.0147], ["C", 0.6655, 0.6688, 0.0149], ["C", 0.8368, 0.0004, 0.0139], ["C", 0.6666, 0.1684, 0.014], ["C", 0.834, 0.502, 0.0145], ["C", 0.0003, 0.8354, 0.0133], ["C", 0.0002, 0.3321, 0.012], ["Si", 0.1665, 0.6665, 0.0557], ["Si", 0.3331, 0.9996, 0.0549], ["Si", 0.167, 0.1671, 0.0554], ["Si", 0.3324, 0.4998, 0.055], ["Si", 0.4986, 0.832, 0.0556], ["Si", 0.4994, 0.3329, 0.0558], ["Si", 0.6664, 0.6672, 0.056], ["Si", 0.8348, 0.0, 0.0555], ["Si", 0.6665, 0.1672, 0.0557], ["Si", 0.8337, 0.5005, 0.0557], ["Si", 0.0001, 0.834, 0.0553], ["Si", 0.0002, 0.3328, 0.0549], ["C", 0.1667, 0.5, 0.0693], ["C", 0.3333, 0.8333, 0.0693], ["C", 0.1667, 1.0, 0.0693], ["C", 0.3333, 0.3333, 0.0693], ["C", 0.5, 0.6667, 0.0693], ["C", 0.5, 0.1667, 0.0693], ["C", 0.6667, 0.5, 0.0693], ["C", 0.8333, 0.8333, 0.0693], ["C", 0.6667, 1.0, 0.0693], ["C", 0.8333, 0.3333, 0.0693], ["C", 0.0, 0.6667, 0.0693], ["C", 0.0, 0.1667, 0.0693], ["Si", 0.1667, 0.5, 0.1111], ["Si", 0.3333, 0.8333, 0.1111], ["Si", 0.1667, 1.0, 0.1111], ["Si", 0.3333, 0.3333, 0.1111], ["Si", 0.5, 0.6667, 0.1111], ["Si", 0.5, 0.1667, 0.1111], ["Si", 0.6667, 0.5, 0.1111], ["Si", 0.8333, 0.8333, 0.1111], ["Si", 0.6667, 1.0, 0.1111], ["Si", 0.8333, 0.3333, 0.1111], ["Si", 0.0, 0.6667, 0.1111], ["Si", 0.0, 0.1667, 0.1111], ["C", 0.1667, 0.6667, 0.125], ["C", 0.3333, 0.0, 0.125], ["C", 0.1667, 0.1667, 0.125], ["C", 0.3333, 0.5, 0.125], ["C", 0.5, 0.8333, 0.125], ["C", 0.5, 0.3333, 0.125], ["C", 0.6667, 0.6667, 0.125], ["C", 0.8333, 0.0, 0.125], ["C", 0.6667, 0.1667, 0.125], ["C", 0.8333, 0.5, 0.125], ["C", 0.0, 0.8333, 0.125], ["C", 0.0, 0.3333, 0.125], ["Si", 0.1667, 0.6667, 0.1667], ["Si", 0.3333, 0.0, 0.1667], ["Si", 0.1667, 0.1667, 0.1667], ["Si", 0.3333, 0.5, 0.1667], ["Si", 0.5, 0.8333, 0.1667], ["Si", 0.5, 0.3333, 0.1667], ["Si", 0.6667, 0.6667, 0.1667], ["Si", 0.8333, 0.0, 0.1667], ["Si", 0.6667, 0.1667, 0.1667], ["Si", 0.8333, 0.5, 0.1667], ["Si", 0.0, 0.8333, 0.1667], ["Si", 0.0, 0.3333, 0.1667], ["C", 1.0, 0.5, 0.1804], ["C", 0.1667, 0.8333, 0.1804], ["C", 0.0, 0.0, 0.1804], ["C", 0.1667, 0.3333, 0.1804], ["C", 0.3333, 0.6667, 0.1804], ["C", 0.3333, 0.1667, 0.1804], ["C", 0.5, 0.5, 0.1804], ["C", 0.6667, 0.8333, 0.1804], ["C", 0.5, 1.0, 0.1804], ["C", 0.6667, 0.3333, 0.1804], ["C", 0.8333, 0.6667, 0.1804], ["C", 0.8333, 0.1667, 0.1804], ["Si", 1.0, 0.5, 0.2222], ["Si", 0.1667, 0.8333, 0.2222], ["Si", 0.0, 0.0, 0.2222], ["Si", 0.1667, 0.3333, 0.2222], ["Si", 0.3333, 0.6667, 0.2222], ["Si", 0.3333, 0.1667, 0.2222], ["Si", 0.5, 0.5, 0.2222], ["Si", 0.6667, 0.8333, 0.2222], ["Si", 0.5, 1.0, 0.2222], ["Si", 0.6667, 0.3333, 0.2222], ["Si", 0.8333, 0.6667, 0.2222], ["Si", 0.8333, 0.1667, 0.2222], ["C", 0.1667, 0.6667, 0.2361], ["C", 0.3333, 0.0, 0.2361], ["C", 0.1667, 0.1667, 0.2361], ["C", 0.3333, 0.5, 0.2361], ["C", 0.5, 0.8333, 0.2361], ["C", 0.5, 0.3333, 0.2361], ["C", 0.6667, 0.6667, 0.2361], ["C", 0.8333, 0.0, 0.2361], ["C", 0.6667, 0.1667, 0.2361], ["C", 0.8333, 0.5, 0.2361], ["C", 0.0, 0.8333, 0.2361], ["C", 0.0, 0.3333, 0.2361], ["H", 0.1667, 0.6667, 0.2597], ["H", 0.3333, 0.0, 0.2597], ["H", 0.1667, 0.1667, 0.2597], ["H", 0.3333, 0.5, 0.2597], ["H", 0.5, 0.8333, 0.2597], ["H", 0.5, 0.3333, 0.2597], ["H", 0.6667, 0.6667, 0.2597], ["H", 0.8333, 0.0, 0.2597], ["H", 0.6667, 0.1667, 0.2597], ["H", 0.8333, 0.5, 0.2597], ["H", 0.0, 0.8333, 0.2597], ["H", 0.0, 0.3333, 0.2597], ["O", 0.879, 0.5164, 0.6889], ["P", 0.1511, 0.4489, 0.7729], ["O", 0.0687, 0.1415, 0.8539], ["O", 0.2036, 0.6206, 0.7692], ["O", 0.3842, 0.308, 0.7196], ["O", 0.6704, 0.7995, 0.6402], ["Ta", 0.2955, 0.0738, 0.7814], ["O", 0.6728, 0.9045, 0.7505], ["O", 0.0283, 0.1462, 0.9097], ["O", 0.3242, 0.3334, 0.9056], ["P", 0.8767, 0.4703, 0.8962], ["O", 0.982, 0.4825, 0.6397], ["O", 0.5337, 0.5286, 0.6403], ["Ta", 0.4465, 0.9352, 0.8329], ["O", 0.2967, 0.9506, 0.864], ["O", 0.3292, 0.1754, 0.9635], ["O", 0.1402, 0.0121, 0.8086], ["O", 0.7795, 0.1613, 0.7332], ["O", 0.8051, 0.1797, 0.7895], ["Ta", 0.6562, 0.798, 0.7881], ["O", 0.2362, 0.4545, 0.6855], ["O", 0.4102, 0.8984, 0.6864], ["O", 0.5449, 0.8734, 0.8083], ["Ta", 0.8123, 0.5719, 0.7676], ["P", 0.9946, 0.663, 0.7025], ["O", 0.8284, 0.1921, 0.6391], ["O", 0.2243, 0.0364, 0.9107], ["P", 0.3132, 0.9719, 0.8973], ["O", 0.2566, 0.819, 0.9117], ["O", 0.1445, 0.8015, 0.9637], ["O", 0.6332, 0.1729, 0.6835], ["O", 0.5346, 0.908, 0.8678], ["O", 0.166, 0.8565, 0.6408], ["O", 0.1392, 0.6613, 0.7026], ["O", 0.8967, 0.0081, 0.7179], ["O", 0.2529, 0.4332, 0.7511], ["O", 0.9471, 0.6599, 0.7344], ["O", 0.6682, 0.8593, 0.965], ["P", 0.1672, 0.7234, 0.7883], ["O", 0.5565, 0.3415, 0.9136], ["O", 0.0416, 0.5315, 0.9043], ["O", 0.4736, 0.0666, 0.9055], ["O", 0.2542, 0.766, 0.8174], ["O", 0.1869, 0.0858, 0.7452], ["P", 0.119, 0.3073, 0.674], ["P", 0.9581, 0.0887, 0.8794], ["O", 0.7958, 0.7357, 0.7755], ["Ta", 0.1512, 0.66, 0.9392], ["O", 0.6341, 0.4954, 0.7472], ["P", 0.8359, 0.2631, 0.7624], ["Ta", 0.8292, 0.3391, 0.6648], ["O", 0.8124, 0.6647, 0.9657], ["O", 0.1392, 0.3219, 0.6397], ["O", 0.6655, 0.9675, 0.6943], ["O", 0.5325, 0.9967, 0.9642], ["Ta", 0.7155, 0.5724, 0.8408], ["O", 0.9762, 0.2988, 0.6839], ["Ta", 0.6672, 0.5079, 0.9421], ["P", 0.3216, 0.1446, 0.725], ["O", 0.5503, 0.9953, 0.6423], ["Ta", 0.1433, 0.9946, 0.665], ["O", 0.3856, 0.293, 0.7831], ["P", 0.6732, 0.6636, 0.6545], ["P", 0.6698, 0.9958, 0.9519], ["O", 0.5267, 0.4343, 0.8639], ["Ta", 0.1866, 0.1725, 0.9365], ["O", 0.6682, 0.3561, 0.9652], ["O", 0.217, 0.8609, 0.7701], ["O", 0.4308, 0.0621, 0.8047], ["O", 0.3429, 0.6744, 0.643], ["O", 0.6369, 0.678, 0.8259], ["O", 0.0186, 0.8032, 0.6881], ["O", 0.3031, 0.6614, 0.962], ["O", 0.2997, 0.1398, 0.6407], ["O", 0.6885, 0.3458, 0.6394], ["O", 0.0036, 0.64, 0.7923], ["Ta", 0.6516, 0.1038, 0.8826], ["O", 0.6794, 0.6623, 0.6864], ["O", 0.1314, 0.1773, 0.6825], ["O", 0.0078, 0.5119, 0.9643], ["O", 0.8045, 0.1344, 0.9646], ["O", 0.4256, 0.118, 0.7441], ["O", 0.4399, 0.6828, 0.7111], ["O", 0.6753, 0.993, 0.9196], ["O", 0.5045, 0.6201, 0.7746], ["Ta", 0.9749, 0.9451, 0.833], ["O", 0.8371, 0.9466, 0.8106], ["O", 0.7187, 0.4858, 0.8067], ["O", 0.0361, 0.0251, 0.9627], ["O", 0.0054, 0.3652, 0.7544], ["O", 0.8401, 0.5043, 0.866], ["O", 0.8925, 0.9242, 0.8763], ["O", 0.1452, 0.4074, 0.8036], ["O", 0.7833, 0.3713, 0.7583], ["O", 0.2874, 0.0596, 0.6964], ["O", 0.8428, 0.5597, 0.9187], ["P", 0.4851, 0.416, 0.8967], ["O", 0.5148, 0.5041, 0.966], ["O", 0.5717, 0.5701, 0.9109], ["Ta", 0.438, 0.4359, 0.7553], ["Ta", 0.3129, 0.6691, 0.686], ["O", 0.1757, 0.3152, 0.9621], ["O", 0.7875, 0.3071, 0.9016], ["O", 0.9031, 0.7466, 0.8395], ["O", 0.5952, 0.1444, 0.8478], ["P", 0.7632, 0.0066, 0.7248], ["P", 0.5621, 0.011, 0.6772], ["O", 0.8069, 0.664, 0.6387], ["O", 0.8437, 0.1312, 0.873], ["O", 0.9978, 0.9898, 0.6398]]}, "definitions": "The barrier for holes is the channel's valence edge less the insulator's, and that for electrons is the insulator's conduction edge less the channel's. By our own rule, the glass's valence edge passes over one filled level for every 20 anions, which in oxides usually puts it 0.2 to 0.7 eV under the highest, and with nitrogen can put it further. Its conduction edge passes over up to as many empty levels that are spread over fewer than ten atoms.", "run_times": ["r²SCAN and HSE06 on the channel's crystal (8 atoms): 8 s on 16 vCPUs (Intel Xeon).", "melt, quench and vibrations of the glass with PET-MAD, 6 runs (105 atoms): 805 to 1,474 s each on 4 vCPUs (AMD EPYC, Intel Xeon).", "r²SCAN relaxation of the glass in the DFT code, 6 runs (105 atoms): 225 to 546 s each on 16 vCPUs (AMD EPYC, Intel Xeon).", "levels of the glass in the DFT code, once with HSE06 and twice with dielectric-dependent PBE0, 6 runs (105 atoms): 241 to 330 s each on 16 vCPUs (AMD EPYC).", "melt and quench of the insulator on the channel with PET-MAD, 10 runs (278 atoms): 673 to 1,725 s each on 16 vCPUs (AMD EPYC, Intel Xeon).", "r²SCAN relaxation of the stack in the DFT code, 10 runs (374 atoms): 181 to 528 s each on 16 vCPUs (AMD EPYC, Intel Xeon)."]}